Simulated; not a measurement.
{"formula": "NiRu2Pt8", "space_group": "C2/m", "property": "electric field gradients and quadrupole couplings", "method": {"name": "r²SCAN", "program": "our DFT code", "known_error": "These runs use our DFT code's usual PAW data, as the ground state did."}, "notes": ["The gradients are for atoms at rest. Vzz is the tensor's principal value of largest size. A coupling is the size of eQVzz/h, for the isotope's tabulated quadrupole moment Q (Stone, IAEA, INDC(NDS)-0833, 2021). A site's number counts its element's sites in the structure's order.", "Spin–orbit coupling is left out, which can move the gradients at and beside Pt. In our tests it moved some heavy elements' by next to nothing, and Bi's in Bi₂Se₃ by over half.", "The gradients are those of the magnetic state, whose order, uneven filling of the orbitals or slight distortion can give a site a gradient or an asymmetry that the structure's symmetry forbids. Where it makes a site's atoms differ, the largest is given. An NQR line leaves out the hyperfine field of that order, which would split it.", "The remaining notes are on the crystal's structure and ground state.", "The magnetic orders were compared without spin–orbit coupling, which is strong on Ru, and can change which is lowest.", "r²SCAN can give a metal moments that are too large, or that the real one lacks, and can choose the wrong order."], "caution": "Some of these results are doubtful; see the notes after them.", "structure": {"cell": {"a": 13.974, "b": 3.879, "c": 6.157, "beta": 105.11}, "sites": [["Ni", "2a", 0, 0, 0], ["Ru", "4i", 0.2731, 0, 0.3717], ["Pt", "4i", 0.093, 0, 0.4521], ["Pt", "4i", 0.181, 0, 0.9174], ["Pt", "4i", 0.3628, 0, 0.8111], ["Pt", "4i", 0.4529, 0, 0.2664]], "relaxed_in": "r²SCAN", "starting_structure": "a calculated one from the Alexandria database"}, "values": {"sites": {"Ni": {"Vzz_1e21_V_per_m2": 4.79, "asymmetry": 0.55, "isotope": "61Ni", "quadrupole_coupling_size_MHz": 18.8, "highest_NQR_line_MHz": 9.85}, "Ru": {"Vzz_1e21_V_per_m2": -0.39, "asymmetry": 0.74, "isotope": "101Ru", "quadrupole_coupling_size_MHz": 4.35, "highest_NQR_line_MHz": 1.2}, "Pt1": {"Vzz_1e21_V_per_m2": -2.72, "asymmetry": 0.35, "Vzz_axis": "at 72° to its shortest bond (to Ru)"}, "Pt2": {"Vzz_1e21_V_per_m2": 2.62, "asymmetry": 0.06, "Vzz_axis": "along its bonds to Pt and Ru"}, "Pt3": {"Vzz_1e21_V_per_m2": -5.13, "asymmetry": 0.56, "Vzz_axis": "at 57° to its shortest bond (to Ru)"}, "Pt4": {"Vzz_1e21_V_per_m2": 2.38, "asymmetry": 0.61, "Vzz_axis": "at 46° to its shortest bond (to Ni)"}}}, "ground_state": {"method": "r²SCAN", "program": "our DFT code", "energy_above_hull_meV_per_atom": 30, "magnetic_order": "ferromagnetic"}, "notes_on_the_results": {"notes": ["By Löwdin's projections in our DFT code, Pt1's d orbitals hold 8.90 electrons, and dxy + dx²−y² − (dxz + dyz)/2 − dz² is −0.08, with z along the axis of Vzz; Pt2's d orbitals hold 8.92 electrons, and dxy + dx²−y² − (dxz + dyz)/2 − dz² is +0.01, with z along the axis of Vzz; Pt3's d orbitals hold 8.91 electrons, and dxy + dx²−y² − (dxz + dyz)/2 − dz² is 0.00, with z along the axis of Vzz. These counts move charge from anions to cations, so they compare only between sites with like neighbours, and to about 0.03 electron. A positive imbalance makes Vzz more positive, but uneven p orbitals, which aren't counted, often outweigh it.", "The gradient at Pt1, Pt2, Pt3 and Pt4 is what is left of large parts that cancel.", "The gradient at Ni is less sure than the known error says. In our repeats of gradients over 0.3 × 10²¹ V/m² that passed our other checks, our DFT code's and VASP's sizes differed by over a quarter at 17 of 48 sites of Ni, against 4% of the sites of most other elements.", "At Ni and Ru, a coarser mesh of k-points may change the gradient by up to a quarter, or by 0.04 × 10²¹ V/m² where it is small.", "We haven't compared a gradient at Pt1, Pt2, Pt3 and Pt4 with measurement, so the known error doesn't cover it."]}, "run_times": {"this_property": ["Our DFT code, r²SCAN single point with electric field gradients (11 atoms, 1,280 k-points, spin-polarised): 3.5 min on 16 vCPUs (Intel Xeon).", "Our DFT code, r²SCAN single point with electric field gradients on a coarser k-mesh as a check (11 atoms, 600 k-points, spin-polarised): 2.2 min on 16 vCPUs (Intel Xeon).", "Our DFT code, r²SCAN single point (11 atoms, 640 k-points, spin-polarised): 2.1 min on 16 vCPUs (Intel Xeon).", "Together these used 2.1 vCPU-hours."]}}